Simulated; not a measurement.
{"material": "amorphous Al₇₅Mg₂₅ oxynitride with 20% N", "family": "silicate glasses and oxynitrides", "design": {"base": "Al", "second": "Mg", "second_percent": 25, "third": null, "third_percent": 0, "fourth": null, "fourth_percent": 0, "nitrogen": 20}, "nominal_atomic_percent": {"Al": 33.33, "Mg": 11.11, "N": 11.11, "O": 44.44}, "method": "The learned potential PET-MAD-S 1.6 cooled 6 melts of about 99 atoms (starting temperature 3200 to 3800 K) at 71 to 85 K/ps, with its pressure corrected to DFT's, to 45% of their starting temperature, and then to 300 K in a few ps. r²SCAN+rVV10 then relaxed each glass's atoms and volume at 0 K. Springs kept the hot anions from pairing. So fast a quench leaves more disorder than a real glass has, and the composition may really crystallise or unmix. VASP then calculated the cells in r²SCAN+rVV10 at one k-point, without spin. A cell counts as relaxed if no force is over 0.15 eV/Å. A learned potential proposes how the ions follow a strain or a field, and directions in which it slides are pinned. That can leave one cell's modulus a fifth too high. The moduli are Voigt's averages, an upper bound. Neighbours are counted within 1.32 times the cation's usual distance to its three nearest anions, and their means are over the cations. The mean bond length averages each kind of bond's median. The formation energy is from the elements' crystals and molecules, whose runs had their own cutoff and k-meshes, with no correction. The electrons' responses are plain r²SCAN's. The spectrum is of independent electrons on a finer mesh, with the empty bands raised by HSE06's shift. Tauc's line is fitted where α is 30,000 to 200,000 per cm, and no gap is given where it ends well below the cells' lowest transitions. The index is at 633 nm, from ε∞ in a finite field, with that spectrum's dispersion.", "check_against_measurements": {"summary": "Against measurements on dense films and bulk glasses of oxides and oxynitrides, this method's mean error, and its root-mean-square error in a change, were: density 1% low and 5% (45 cases); Young's modulus 18% low and 21% (29 cases); index 1% high and 3% (34 cases); dielectric constant κ 3% low and 37% (76 cases); Tauc gap 13% low and 23% (31 cases, and 1 with no value). Over amorphous materials of all sorts, they were 1% high and 2% for 50 bond lengths, and 1% high and 13% for 53 coordination numbers. No formation energy or thermal conductivity was compared.", "properties": {"density": {"bar": "met", "least_change_taken_as_resolved": "12%"}, "Young's modulus": {"bar": "missed, with an error in a change of 21% (23% among films), against a bar of 11% and 64% for predicting no change", "least_change_taken_as_resolved": "26%"}, "refractive index": {"bar": "missed, with an error in a change of 4.1% among films, against a bar of 3.5% and 19% for predicting no change", "least_change_taken_as_resolved": "7%"}, "dielectric constant κ": {"bar": "missed, with an error in a change of 37% (45% among films), against a bar of 15% and 90% for predicting no change", "least_change_taken_as_resolved": "45%"}, "Tauc gap": {"bar": "missed, with an error in a change of 23%, against a bar of 9% and 39% for predicting no change", "least_change_taken_as_resolved": "26%"}, "mean bond length": {"bar": "missed, with an error in a change of 2.7% among films, against a bar of 2% and 22% for predicting no change", "least_change_taken_as_resolved": "4%"}, "mean coordination number": {"bar": "missed, with an error in a change of 13% (15% among films), against a bar of 10% and 69% for predicting no change", "least_change_taken_as_resolved": "17%"}}}, "density_g_per_cm3": {"mean": 3.023, "standard_error": 0.03, "cells": 6}, "youngs_modulus_gpa": {"mean": 159.287, "standard_error": 4.828, "cells": 6}, "refractive_index": {"mean": 1.751, "standard_error": 0.006, "cells": 4}, "static_dielectric_constant": {"mean": 8.909, "standard_error": 0.26, "cells": 4}, "tauc_gap_ev": {"mean": 4.396, "standard_error": 0.073, "cells": 4}, "mean_coordination": {"mean": 4.394, "standard_error": 0.043, "cells": 6}, "mean_bond_length_angstrom": {"mean": 1.877, "standard_error": 0.003, "cells": 6}, "formation_energy_ev_per_atom": {"mean": -2.739, "standard_error": 0.003, "cells": 6}, "reuss_lower_bound_on_youngs_modulus_gpa": 148.521, "neighbours": {"Al": {"N": {"number": 1.106, "median_distance_angstrom": 1.864}, "O": {"number": 3.141, "median_distance_angstrom": 1.796}}, "Mg": {"N": {"number": 0.682, "median_distance_angstrom": 2.122}, "O": {"number": 4.152, "median_distance_angstrom": 2.029}}, "N": {"Al": {"number": 3.318, "median_distance_angstrom": 1.864}, "Mg": {"number": 0.682, "median_distance_angstrom": 2.122}}, "O": {"Al": {"number": 2.356, "median_distance_angstrom": 1.796}, "Mg": {"number": 1.038, "median_distance_angstrom": 2.029}}}, "spectrum": {"note": "Near and below the gap it includes the defect states that so fast a quench leaves.", "photon_energy_ev": [3.4, 3.9, 4.4, 4.9, 5.4, 5.9, 6.4, 6.9, 7.4], "epsilon_2": [0.0, 0.001, 0.051, 0.099, 0.265, 0.41, 0.685, 0.902, 1.153]}, "notes_on_the_results": {"remarks": ["HSE06's highest filled and lowest empty levels at Γ, which may be a defect's, lie 3.98, 4.11, 3.50, 4.18 eV apart in the cells. It puts the six levels on each side of the gap 0.94 eV further apart, on average, than r²SCAN does.", "Tauc's line is fitted to the cells' mean r²SCAN spectrum of independent electrons, raised by that much, where α is 30,000 to 200,000 cm⁻¹. α first reaches 10,000 cm⁻¹ at 4.85 eV and 100,000 cm⁻¹ at 6.30 eV.", "The cells' own indices are 1.753, 1.760, 1.756, 1.734, and those cells' mean density is 2.994 g/cm³."]}, "run_times": ["melt and quench on the learned potential PET-MAD-S 1.6 (with VASP's single points, to correct its pressure), 6 runs (99 atoms): 5,560 to 6,271 s each on 4 vCPUs (AMD EPYC).", "r²SCAN+rVV10 relaxation in VASP, 6 runs (99 atoms): 183 to 507 s each on 16 vCPUs (AMD EPYC, Intel Xeon).", "r²SCAN response to a field in VASP, 4 runs (99 atoms): 378 to 723 s each on 16 vCPUs (AMD EPYC, Intel Xeon).", "r²SCAN+rVV10 force constants in VASP, 4 runs (99 atoms): 348 to 700 s each on 16 vCPUs (AMD EPYC, Intel Xeon).", "r²SCAN+rVV10 elastic constants in VASP, 6 runs (99 atoms): 611 to 1,126 s each on 16 vCPUs (AMD EPYC, Intel Xeon).", "HSE06 levels in VASP, 4 runs (99 atoms): 101 to 177 s each on 16 vCPUs (AMD EPYC, Intel Xeon).", "r²SCAN optical spectrum in VASP, 4 runs (99 atoms): 308 to 391 s each on 16 vCPUs (AMD EPYC, Intel Xeon)."]}